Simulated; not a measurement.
{"formula": "Cs2AgCl5", "space_group": "I4mm", "property": "effective masses", "method": {"name": "r²SCAN+rVV10 without spin–orbit coupling or phonons, as the bare bands' conductivity masses, averaged over each edge's carriers at 300 K", "program": "The DFT code and BoltzTraP2 26.3.1"}, "notes": ["A carrier's mass is the harmonic mean over directions.", "The distance to the next band is the least at one k-point, among the states within 0.1 eV of the edge.", "Values are capped at 50 mₑ. A heavier mass is only rough, and the interpolation's noise can make it far too light.", "Coordinates of k are in the reciprocal axes of the conventional cell."], "caution": "Some of these results are doubtful; see the notes after them.", "values": {"electron_mass_mₑ": 6.7, "electron_masses_by_direction_mₑ": {"in the ab plane": 4.5, "along c": "over 50"}, "electron_density_of_states_mass_mₑ": 9.0, "effective_density_of_conduction_states_at_300_K_per_cm3": 6.8e+20, "conduction_bottom_at": "zone-boundary point k = (0.5, 0.5, 0.5)", "distance_to_the_next_conduction_band_eV": 4.14, "hole_mass_mₑ": 2.3, "hole_masses_by_direction_mₑ": {"in the ab plane": 3.3, "along c": 1.4}, "hole_density_of_states_mass_mₑ": 2.8, "effective_density_of_valence_states_at_300_K_per_cm3": 1.2e+20, "valence_top_at": "Γ", "distance_to_the_next_valence_band_eV": 0.25}, "structure": {"cell": {"a": 7.214, "c": 9.885}, "sites": [["Cs", "4b", 0, 0.5, 0], ["Ag", "2a", 0, 0, 0.2306], ["Cl", "2a", 0, 0, 0.9488], ["Cl", "8c", 0.2297, 0.2297, 0.2536]], "relaxed_in": "r²SCAN+rVV10", "starting_structure": "a calculated one from the Alexandria database"}, "ground_state": {"method": "r²SCAN+rVV10", "program": "dft", "energy_above_hull_meV_per_atom": 59, "magnetic_order": "none"}, "notes_on_the_results": {"notes": ["Electrons, whose edge lies at the zone-boundary point k = (0.5, 0.5, 0.5): 4.55 mₑ in the ab plane and 100 along c, with a harmonic mean of 6.68. Their density-of-states mass, with all bands and valleys, is 8.99 mₑ. At the edge's own wavevector, the next band lies 5.47 eV higher. Among the states within 0.1 eV of the edge, that vertical distance falls to about 4.14 eV.", "The gap of these bands, 0.56 eV, is well under HSE06's with spin–orbit coupling, 1.03, so their edges may be other states than the real ones, or have other shapes.", "The remaining notes are on the crystal's structure and ground state.", "At its size, the gap in r²SCAN+rVV10 is typically 20 to 40% too narrow, by our tests, and can be under half the real one."], "on_the_method": {"known_error": "We have no test on bands as narrow as its electrons', whose masses depend strongly on the functional, and whose real carriers often hop as small polarons."}}, "run_times": {"this_property": ["r²SCAN+rVV10 single point with band energies (8 atoms, 5×5×5 k-mesh, bands at 27 k-points): 15 s on 4 vCPUs (Intel Xeon).", "r²SCAN+rVV10 single point with band energies, 4 runs (8 atoms, 5×5×5 k-mesh): from 8 s (bands at 154 k-points) to 23 s (bands at 167 k-points) on 16 vCPUs, summing to 56 s.", "BoltzTraP2, band interpolation and Boltzmann transport (8 atoms, 4 bands, 308 irreducible k-points): 4 s on 4 vCPUs (AMD EPYC).", "Together these used 16 vCPU-minutes."]}}